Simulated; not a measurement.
{"formula": "Hf3Te2", "space_group": "I4/mmm", "property": "electric field gradients and quadrupole couplings", "method": {"name": "r²SCAN+rVV10", "program": "dft", "known_error": "In our tests on 74 crystals, 83 quadrupole couplings of various elements lay typically 10% from the measured ones, and within 25% four times in five, though small ones can be far off."}, "notes": ["The gradients are for atoms at rest. Vzz is the tensor's principal value of largest size. A coupling is the size of eQVzz/h, for the isotope's tabulated quadrupole moment Q (Stone, IAEA, INDC(NDS)-0833, 2021). A site's number counts its element's sites in the structure's order.", "Spin–orbit coupling is left out, which can move the gradients at and beside Hf and Te. In our tests it moved some heavy elements' by next to nothing, and Bi's in Bi₂Se₃ by over half."], "caution": "Some of these results are doubtful; see the notes after them.", "values": {"sites": {"Hf1": {"Vzz_1e21_V_per_m2": 23.6, "asymmetry": 0.0, "Vzz_axis": "along c (towards a neighbouring Te)", "isotope": "177Hf", "quadrupole_coupling_size_MHz": 1926, "highest_NQR_line_MHz": 413}, "Hf2": {"Vzz_1e21_V_per_m2": 8.89, "asymmetry": 0.0, "Vzz_axis": "along c", "isotope": "177Hf", "quadrupole_coupling_size_MHz": 724, "highest_NQR_line_MHz": 155}, "Te": {"Vzz_1e21_V_per_m2": 8.84, "asymmetry": 0.0}}}, "structure": {"cell": {"a": 3.683, "c": 18.253}, "sites": [["Hf", "2a", 0, 0, 0], ["Hf", "4e", 0, 0, 0.4064], ["Te", "4e", 0, 0, 0.1657]], "relaxed_in": "r²SCAN+rVV10", "starting_structure": "a calculated one from the Materials Project"}, "ground_state": {"method": "r²SCAN+rVV10", "program": "dft", "energy_above_hull_meV_per_atom": 0, "magnetic_order": "none"}, "notes_on_the_results": {"notes": ["At Te, a coarser mesh of k-points may change the gradient by up to a quarter, or by 0.04 × 10²¹ V/m² where it is small."]}, "run_times": {"this_property": ["r²SCAN+rVV10 single point with electric field gradients (5 atoms, 3,456 k-points): 8 s on 16 vCPUs (AMD EPYC).", "r²SCAN+rVV10 single point with electric field gradients (5 atoms, 1,600 k-points): 14 s on 4 vCPUs (AMD EPYC).", "Together these used 3.1 vCPU-minutes."]}}